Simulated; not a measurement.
{"subject": "Segregation of Sn in place of Rh to the Σ3 (112)[1-10] symmetric tilt boundary of RhAl (CsCl type)", "series": ["Guests in place of Rh at the Σ3 (112)[1-10] symmetric tilt boundary of RhAl (CsCl type), in which the guest changes", "Sn in place of Rh at the grain boundaries of RhAl (CsCl type), in which the boundary changes"], "method": "Plane-wave PAW r²SCAN, at a cutoff of 450 eV, with no spin–orbit coupling, zero-point energy or entropy. The periodic cell has 192 sites and one guest for every 0.87 nm² of the boundary, 9.9 Å from its images. Its size is fixed, and its second boundary, whose atoms are held, is 14.8 Å away. The learned potential PET-MAD proposed forms at the boundary from 30 starts. r²SCAN relaxed 3 of those forms, mostly the likeliest to be lowest. The perfect crystal, in a cell of 128 sites, was searched likewise. Throughout, the perfect crystal included, the guest replaces one Rh atom. It may prefer another sort of site, which isn't compared here. A guest beside a vacancy wasn't tried, and a large one may lie lower there. Relaxations ran to 0.015 eV/Å, looser than the program's default, on 4 k-points with a Gaussian smearing of 0.25 eV. Each energy is a single point on 22 k-points, at a smearing of 0.15 eV, with a search for lower electronic states, extrapolated to no smearing. In those the program solves a few k-points and interpolates to the rest, which isn't its default, and the search's trials take a coarser mesh. The other cells' meshes are about as dense. The other methods are such single points on r²SCAN's lowest structures, scaled to their own volume of RhAl: PBEsol (360 eV, lengths × 0.9977) and RPBE (360 eV, lengths × 1.0142). Neighbours are an element's atoms up to 1.25 times as far as its nearest. A segregation energy is a form's energy less that of the guest's lowest form in the perfect crystal, so a negative one means that the boundary binds it. Whether the guest would dissolve or precipitate isn't tested.", "known_errors": "In our tests on 6 cases in conducting compounds, twice the area moved the lowest segregation energy by 0.03 eV on average (3% of the mean size, and at most 0.05 eV), and the change in the work of separation by 0.02 eV on average (2% of the mean size, and at most 0.03 eV). Harder searches on other potentials found a form over 0.05 eV lower, in the bulk or at the boundary, in 1 of 20 random cases, and on the faces in 1 of 20. The wider cells were of NiAl, RuAl and TiN, the searches were in those, ZrN and TaN, and neither had a silicide or an antisite.", "lab_check": "Too few measurements could be compared to pass or fail our segregation energies in conducting compounds. Against the only one, a loosely measured free energy in NiAl, r²SCAN bound the guest too strongly, by 438% of the measured size.", "clean_boundary": {"method": "r²SCAN", "crystal": "CsCl type", "sigma": 3, "disorientation_deg": 60.0, "energy_J_m2": 0.646, "excess_volume_A": 0.18, "work_of_separation_J_m2": 3.93, "roomiest_hole_radius_A": 1.9, "roomiest_hole_radius_in_the_bulk_A": 1.67, "repeat_in_coincidence_cells": 1, "found_by": "A search of 1,212 trials on interatomic potentials, ranked by the learned PET-MAD, varied the grains' slide, the boundary's number of atoms and its repeat, at the crystal's composition. r²SCAN relaxed the lowest candidates, and this is the lowest of those that ended soundly, or the simplest that ties with it."}, "in_the_perfect_crystal": [{"form": "in place of Rh", "r²SCAN": {"site_without_the_guest": {"neighbours": "8 Al at a mean 2.58 Å and 6 Rh at a mean 2.98 Å", "Voronoi_volume_A3": 13.2}, "guest_to_neighbours_A": {"Al": [2.72, 2.72, 2.72, 2.72, 2.72, 2.72, 2.72, 2.72], "Rh": [2.95, 2.95, 2.95, 2.95, 2.95, 2.96]}, "guest_Voronoi_volume_A3": 14.7, "largest_move_of_the_host_A": 0.14, "guest_Bader_charge_e": -0.67}}], "at_the_boundary": [{"form": "in place of Rh, 1.4 Å from the plane", "such_places_per_nm2": 9.2, "r²SCAN": {"site_without_the_guest": {"neighbours": "7 Al at a mean 2.58 Å and 6 Rh at a mean 2.95 Å", "Voronoi_volume_A3": 13.7}, "guest_to_neighbours_A": {"Rh": [2.6, 2.93, 2.93, 2.99, 2.99, 2.99], "Al": [2.72, 2.76, 2.76, 2.77, 2.79, 2.81, 2.81]}, "guest_Voronoi_volume_A3": 15.4, "largest_move_of_the_host_A": 0.23, "guest_Bader_charge_e": -0.41, "segregation_energy_eV": -1.78}}, {"form": "in place of Rh, on the plane (the roomiest site)", "such_places_per_nm2": 4.6, "r²SCAN": {"site_without_the_guest": {"neighbours": "8 Al at a mean 2.62 Å and 6 Rh at a mean 3.04 Å", "Voronoi_volume_A3": 14.0}, "guest_to_neighbours_A": {"Al": [2.64, 2.8, 2.8, 2.81, 2.87, 2.87, 2.87, 2.87], "Rh": [2.88, 2.88, 2.88, 2.88, 3.1, 3.1]}, "guest_Voronoi_volume_A3": 15.7, "largest_move_of_the_host_A": 0.23, "guest_Bader_charge_e": -0.53, "segregation_energy_eV": -1.35}}, {"form": "in place of Rh, 2.5 Å from the plane (the tightest site)", "such_places_per_nm2": 9.2, "r²SCAN": {"site_without_the_guest": {"neighbours": "8 Al at a mean 2.58 Å and 6 Rh at a mean 2.98 Å", "Voronoi_volume_A3": 13.3}, "guest_to_neighbours_A": {"Al": [2.71, 2.71, 2.71, 2.72, 2.75, 2.77, 2.77, 2.81], "Rh": [2.82, 2.82, 2.96, 3.02, 3.02, 3.12]}, "guest_Voronoi_volume_A3": 15.0, "largest_move_of_the_host_A": 0.24, "guest_Bader_charge_e": -0.59, "segregation_energy_eV": -0.44}}], "lowest_form": {"segregation_energy_eV": {"r²SCAN": -1.78, "PBEsol": -1.67, "RPBE": -1.59}, "agreement": "The methods agree on the sign. In r²SCAN, PBEsol and RPBE the boundary binds the guest. They span 0.19 eV, or 11% of the largest."}, "cohesion": {"method": "The cell is parted at the weakest cut that was found for the clean boundary (others may be as weak) by 13 Å of vacuum, with a dipole correction, and relaxed. The change in the work of separation is the guest's energy on the faces less that in its lowest form at the boundary (Rice and Wang's measure), so a positive one strengthens it and a negative one embrittles it. This is ideal brittle parting, with no plasticity, and it matters only as far as the guest gathers there. r²SCAN relaxed 3 of the potential's forms on the faces.", "lab_check": "Too few measurements could be compared to pass or fail our changes to cohesion in conducting compounds. r²SCAN had the right sign for 0 of 2 guests that mechanical tests find to strengthen NiAl's boundaries, or for 2 of 2 with the guest left where the cut finds it. No other compound was checked.", "with_the_guest_in_its_lowest_form_on_or_just_under_either_face": {"form": "1.5 Å beyond the outermost plane of a face that ends in Al and Rh, with one Rh site left empty on the other face", "r²SCAN": {"site_without_the_guest": {"neighbours": "5 Al at a mean 2.50 Å and 3 Rh at a mean 2.93 Å"}, "guest_to_neighbours_A": {"Rh": [2.61, 2.61, 3.08], "Al": [2.86, 3.53, 3.53]}, "largest_move_of_the_host_A": 0.21, "guest_Bader_charge_e": 0.37, "change_in_work_function_eV": 0.07, "segregation_energy_eV": -5.39}, "change_in_work_of_separation_eV_per_guest": {"r²SCAN": -3.61, "PBEsol": -3.51, "RPBE": -3.19}, "at_this_coverage": {"r²SCAN": {"J_m2": -0.67, "percent_of_the_clean_work": -16.9}}, "agreement": "The methods agree on the sign. In r²SCAN, PBEsol and RPBE it lowers the work of separation of the boundary. They span 0.42 eV, or 12% of the largest."}, "with_the_guest_left_where_that_cut_finds_it": "the same form"}, "structure": {"about": "The lowest form at the boundary, relaxed in r²SCAN, in Å, from the guest outwards. The boundary is normal to z.", "cell": [[8.425, 5.159, 0.0], [-8.425, 5.159, 0.0], [0.0, 0.0, 29.547]], "atoms": "Sn 0.00 0.00 0.00; Rh 0.00 0.01 2.60; Al 0.00 2.72 -0.10; Al 2.23 0.92 -1.33; Al -2.23 0.92 -1.33; Al 0.00 -2.77 -0.13; Al 0.00 -0.89 -2.64; Al -2.30 -0.91 1.32; Al 2.30 -0.91 1.32; Rh -2.04 -1.68 -1.26; Rh 2.04 -1.68 -1.26; Rh -2.12 1.72 1.22; Rh 0.00 1.69 -2.47; Rh 2.12 1.72 1.22; Al 0.00 -2.58 2.57; Al 0.00 2.58 2.59; Rh -2.10 -3.45 1.24; Rh -4.22 0.01 -0.17; Rh 4.22 0.01 -0.17; Rh 2.11 -3.45 1.24; Rh 2.12 3.44 -1.29; Rh -2.12 3.44 -1.30; Rh 0.00 -3.42 -2.57; Rh 2.10 0.02 -3.74; Rh -2.10 0.02 -3.74; Al 2.11 0.88 3.71; Al -2.11 0.88 3.71; Rh -2.11 -1.71 3.75; Rh 2.11 -1.71 3.75; Al -4.19 -2.59 -0.12; Al 4.19 -2.59 -0.12; Al 4.20 -0.84 -2.51; Al -4.20 -0.84 -2.51; Al 2.10 -2.55 -3.74; Al 0.00 4.30 -2.53; Al -2.10 -2.55 -3.74; Rh -4.25 0.02 2.63; Rh 4.25 0.02 2.64; Al 2.10 2.60 -3.73; Al -2.10 2.60 -3.73; Al 0.00 0.89 -4.95; Al 0.00 -0.84 4.97; Rh 0.00 5.14 -0.17; Rh -4.25 1.76 -2.58; Rh 4.25 1.76 -2.58; Rh 0.00 -1.71 -5.00; Rh 0.00 1.74 5.00; Rh 2.10 3.44 3.75; Rh -2.10 3.44 3.76; Al -4.20 2.56 2.59; Al 4.20 2.56 2.59; Rh 0.00 -5.15 2.60; Rh 0.00 3.45 -4.95; Rh 0.00 -3.40 5.01; Al -6.31 -0.86 1.24; Al 6.31 -0.86 1.24; Al -6.31 0.88 -1.27; Al 6.31 0.88 -1.27; Rh 2.11 0.03 6.19; Rh -2.11 0.03 6.19; Al 0.00 -4.29 -4.97; Al 4.21 0.88 -4.97; Al 4.22 -0.84 4.97; Al -4.22 0.88 -4.97; Al -4.22 -0.84 4.98; Al 0.00 4.32 4.96; Al 2.11 -0.83 -6.18; Al -2.11 -0.83 -6.18; Rh 4.21 -1.69 -4.96; Rh -4.21 -1.69 -4.96; Rh 2.10 1.75 -6.17; Rh -2.11 1.75 -6.17; Rh 4.22 1.75 5.02; Rh -4.22 1.75 5.02; Al 2.11 -2.55 6.19; Al -2.11 -2.55 6.19; Al 2.10 2.61 6.18; Al -2.11 2.61 6.18; Rh 6.32 0.02 -3.74; Rh -6.32 0.01 -3.74; Rh 2.10 -3.42 -6.18; Rh -2.11 -3.42 -6.18; Rh 0.00 0.03 -7.38; Al -6.34 0.88 3.73; Al 6.34 0.88 3.73; Al 0.00 0.89 7.41; Rh 0.00 -1.68 7.41; Al 0.00 -2.55 -7.40; Al 0.00 2.61 -7.38; Rh 0.00 3.47 7.41; Rh 4.21 0.03 -7.38; Rh -4.22 0.03 -7.38; Al 0.00 -4.27 7.41; Al 4.21 0.89 7.41; Al -4.22 0.89 7.41; Rh 4.21 -1.68 7.41; Rh -4.22 -1.68 7.41; Rh 6.32 0.03 6.20; Rh -6.32 0.03 6.19; Al 6.32 -0.84 -6.17; Al 4.21 -2.55 -7.38; Al -6.32 -0.84 -6.17; Al -4.22 -2.55 -7.38; Al 2.10 0.89 -8.61; Al -2.11 0.89 -8.61; Al 2.10 -0.83 8.62; Al -2.11 -0.83 8.62; Rh 0.00 -5.14 -7.38; Rh 2.10 -1.68 -8.60; Rh -2.11 -1.68 -8.60; Rh 2.10 1.75 8.62; Rh -2.11 1.75 8.62; Rh 2.10 -3.40 8.62; Rh -2.11 -3.40 8.62; Rh 2.10 3.47 -8.60; Rh -2.11 3.47 -8.60; Rh 0.00 0.03 9.83; Al -0.01 -0.82 -9.83; Rh -0.01 1.76 -9.78; Al 0.00 -2.54 9.83; Al 0.00 2.62 9.83; Rh -0.01 -3.40 -9.79; Rh 4.21 0.03 9.83; Rh -4.22 0.03 9.83; Al 6.31 0.89 -8.61; Al 6.32 -0.83 8.62; Al 4.21 -0.82 -9.83; Al -6.32 -0.83 8.62; Al -6.32 0.89 -8.61; Al -4.22 -0.82 -9.83; Al -0.01 4.34 -9.83; Rh 4.21 1.76 -9.78; Rh -4.22 1.76 -9.78; Al 4.21 -2.54 9.83; Al -4.22 -2.54 9.83; Rh 0.00 -5.13 9.83; Rh 2.10 0.06 -11.04; Rh -2.11 0.06 -11.04; Al 2.10 0.90 11.06; Al -2.11 0.90 11.06; Rh 2.10 -1.68 11.05; Rh -2.11 -1.68 11.05; Al 2.10 -2.53 -11.07; Al -2.11 -2.53 -11.07; Al 2.10 2.63 -11.07; Al -2.11 2.63 -11.07; Rh 2.10 3.48 11.05; Rh -2.11 3.48 11.05; Al -0.01 0.94 -12.21; Rh -0.01 -1.66 -12.18; Al -0.01 -0.81 12.27; Rh -0.01 1.76 12.22; Rh -0.01 3.50 -12.18; Rh -0.01 -3.40 12.23; Rh 6.31 0.06 -11.04; Rh -6.33 0.06 -11.04; Al 6.31 0.90 11.06; Al -6.32 0.90 11.06; Al -0.01 -4.22 -12.21; Al 4.20 0.94 -12.21; Al -4.22 0.94 -12.21; Rh 4.20 -1.66 -12.18; Rh -4.22 -1.66 -12.18; Al 4.21 -0.81 12.27; Al -4.22 -0.81 12.27; Al -0.01 4.35 12.27; Rh 4.21 1.76 12.23; Rh -4.22 1.76 12.23; Rh 2.10 0.06 13.49; Rh -2.11 0.06 13.49; Al 2.10 -0.79 -13.55; Al -2.11 -0.79 -13.55; Rh 2.10 1.80 -13.55; Rh -2.11 1.80 -13.55; Al 2.10 -2.53 13.52; Al -2.11 -2.53 13.52; Al 2.10 2.63 13.52; Al -2.11 2.63 13.52; Rh 2.10 -3.36 -13.55; Rh -2.11 -3.36 -13.55; Al -0.01 0.94 14.66; Rh -0.01 -1.66 14.62; Rh 6.31 0.06 13.49; Rh -6.33 0.06 13.49; Al 6.31 -0.79 -13.55; Al -6.33 -0.79 -13.55; Rh -0.01 3.50 14.62; Al -0.01 -4.22 14.66; Al 4.20 0.94 14.66; Al -4.22 0.94 14.66; Rh 4.20 -1.66 14.62; Rh -4.22 -1.66 14.62"}, "run_times": ["relaxations with the learned potential PET-MAD, which propose the guest's sites, 3 runs (128 to 192 atoms): 68 to 277 s each on 16 vCPUs (AMD EPYC).", "r²SCAN relaxation, 7 runs (128 to 192 atoms): 104 to 403 s each on 8 vCPUs (AMD EPYC, AMD EPYC 9755, Intel Xeon).", "r²SCAN single point, with a search for lower electronic states, in the DFT code (128 atoms): 32 s on one H100.", "r²SCAN single point, with a search for lower electronic states, in the DFT code, 5 runs (128 to 192 atoms): 398 to 1,578 s each on 16 vCPUs (AMD EPYC, AMD EPYC 9755, Intel Xeon).", "PBEsol stresses of the perfect crystal, for its lattice, in the DFT code (2 atoms): 10 s on 16 vCPUs (AMD EPYC).", "PBEsol single point, with a search for lower electronic states, in the DFT code, 2 runs (128 to 192 atoms): 84 to 405 s each on 16 vCPUs (Intel Xeon).", "PBEsol single point, with a search for lower electronic states, in the DFT code, 4 runs (128 to 192 atoms): 21 to 45 s each on one H100.", "RPBE stresses of the perfect crystal, for its lattice, in the DFT code (2 atoms): 8 s on 16 vCPUs (AMD EPYC).", "RPBE single point, with a search for lower electronic states, in the DFT code, 2 runs (128 to 192 atoms): 69 to 1,375 s each on 16 vCPUs (AMD EPYC, Intel Xeon).", "RPBE single point, with a search for lower electronic states, in the DFT code, 2 runs (128 to 192 atoms): 17 to 28 s each on one H200.", "r²SCAN single point, with a search for lower electronic states, in the DFT code, 2 runs (192 atoms): 46 to 66 s each on one H200.", "r²SCAN relaxation (192 atoms): 16 s on one H100.", "r²SCAN relaxation, 4 runs (192 atoms): 247 to 1,584 s each on 16 vCPUs (AMD EPYC, Intel Xeon).", "RPBE single point, with a search for lower electronic states, in the DFT code, 2 runs (192 atoms): 28 to 38 s each on one H100."]}